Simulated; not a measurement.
{"material": "amorphous Si₉₁Y₉ oxynitride with 17% N", "nominal_atomic_percent": {"N": 10.93, "O": 53.38, "Si": 32.48, "Y": 3.21}, "how_its_cells_were_made": "The learned potential PET-MAD-S 1.6 cooled 6 melts of about 100 atoms (starting temperature 4000 to 4400 K) at 87 to 96 K/ps, with its pressure corrected to DFT's, to 45% of their starting temperature, and then to 300 K in a few ps. VASP, in r²SCAN+rVV10 without spin, then relaxed each glass's atoms and volume at 0 K. Springs kept the hot anions from pairing. So fast a quench leaves more disorder than a real glass has, and the composition may really crystallise or unmix.", "cell": "Number 6 of 6. One cell's values scatter about the glass's.", "atoms_in_the_cell": {"N": 11, "O": 52, "Si": 32, "Y": 3}, "structure": {"method": "A learned potential's quench, last relaxed in r²SCAN+rVV10 by our DFT code.", "cubic_cell_side_angstrom": 10.988, "positions_angstrom": {"N": [[1.8, 9.26, 10.69], [3.26, 1.68, 2.09], [9.12, 5.82, 10.33], [10.97, 7.36, 9.86], [7.25, 7.49, 5.44], [3.59, 0.4, 9.51], [7.86, 0.93, 0.89], [1.88, 8.89, 5.23], [3.69, 9.93, 1.1], [10.23, 10.15, 9.75], [6.67, 5.29, 3.73]], "O": [[6.44, 7.92, 2.95], [0.26, 2.78, 5.8], [9.09, 6.46, 3.66], [5.69, 0.33, 2.44], [8.94, 7.26, 8.0], [4.53, 4.41, 8.53], [3.43, 10.55, 3.58], [3.26, 7.92, 7.35], [9.41, 8.2, 0.99], [1.12, 9.31, 8.06], [2.08, 3.08, 3.96], [6.4, 9.97, 5.26], [10.72, 6.0, 1.54], [2.86, 4.56, 1.98], [1.55, 4.91, 5.91], [6.97, 1.82, 9.46], [10.29, 9.47, 4.21], [7.01, 4.63, 7.76], [5.56, 9.11, 7.43], [1.02, 1.27, 9.88], [4.69, 3.5, 3.56], [9.46, 1.81, 9.88], [2.15, 1.96, 7.66], [2.8, 3.08, 9.91], [8.52, 4.98, 5.7], [8.59, 2.68, 6.97], [3.86, 10.51, 6.05], [1.36, 0.53, 5.48], [7.48, 6.03, 1.33], [1.34, 9.33, 2.57], [4.91, 6.12, 1.74], [5.84, 0.67, 7.39], [10.58, 5.17, 7.99], [2.59, 7.27, 1.54], [0.56, 7.1, 3.79], [2.12, 5.26, 8.42], [8.26, 0.16, 7.62], [6.37, 5.31, 10.16], [10.93, 4.57, 3.77], [5.54, 6.82, 8.26], [3.38, 5.58, 10.63], [7.94, 3.57, 0.27], [4.26, 8.72, 9.71], [8.06, 10.82, 3.25], [10.64, 1.09, 7.61], [7.09, 2.47, 3.11], [6.49, 3.3, 5.51], [0.81, 7.09, 6.9], [7.04, 10.05, 9.42], [10.46, 0.81, 2.93], [4.54, 8.36, 4.63], [9.33, 0.62, 5.34]], "Si": [[4.56, 8.11, 8.27], [0.94, 3.89, 4.83], [1.77, 8.37, 6.89], [4.11, 0.22, 2.16], [1.02, 1.56, 6.61], [3.38, 10.01, 10.35], [0.71, 8.67, 3.97], [6.25, 3.63, 3.92], [1.02, 5.54, 7.3], [3.41, 9.52, 4.83], [7.63, 3.89, 6.49], [10.08, 6.91, 0.32], [9.16, 1.21, 6.79], [5.86, 5.28, 8.65], [3.41, 5.89, 1.23], [3.17, 4.55, 9.4], [10.59, 0.76, 9.42], [9.89, 6.36, 8.91], [6.19, 8.42, 4.51], [9.55, 10.92, 3.87], [5.38, 10.43, 6.48], [7.89, 6.1, 4.7], [2.51, 1.61, 9.27], [6.9, 0.46, 8.62], [0.52, 8.99, 9.6], [6.34, 6.35, 2.42], [7.18, 0.98, 2.41], [3.31, 3.2, 2.77], [10.54, 6.02, 3.15], [7.74, 5.15, 0.0], [2.32, 8.86, 1.28], [8.05, 2.07, 10.69]], "Y": [[7.83, 8.72, 7.23], [8.44, 9.86, 0.14], [1.51, 0.87, 3.37]]}}, "density": {"method": "The volume that VASP's r²SCAN+rVV10 gave after the learned potential's quench.", "known_error": "It was 4% from the measured density (root mean square) in 45 oxide glasses and dense films.", "g_per_cm3": 2.69}, "thermal_conductivity": {"method": "Calculated by the harmonic theory of Allen and Feldman, in r²SCAN+rVV10 without spin, by our plane-wave PAW DFT code. That relaxed the cell's atoms again at its volume, to 0.003 eV/Å, and found its force constants by perturbation theory, at 500 eV and Γ. They were interpolated to 4×4×4 wavevectors, with the long-ranged forces of the Born charges. A mode's diffusivity sums its couplings to the others by the heat flux, and we gave that sum's delta function a Gaussian's standard deviation of 1.5 meV, which is four spacings of the lower half of the modes. The modes have Bose–Einstein statistics, and the structure is frozen at every temperature. Anharmonicity, the long free paths of sound waves, any electrons' heat and a film's interfaces are left out.", "known_error": "It usually reads low, and it failed its check on films. For about 55 bulk oxide glasses at room temperature, it gave a median 0.8 of the measured value, and 0.65 to 1.1 for eight in ten. About a quarter of those were measured as diffusivities, which we multiplied by our own heat capacities. For 19 oxide and nitride films the median was 0.8 too, but that range was 0.5 to 1.6, and it predicted the changes between one laboratory's films no better than assuming none. In–Zn and In–Ga–Zn oxides read 0.45 to 0.75, and no oxide of Hf or Zr could be checked. Other temperatures are nearly unchecked, and the cold values can be much lower still, as Si₃N₄'s was at 100 K.", "at_300_k_w_per_m_k": 0.916, "along_x_y_and_z_at_300_k_w_per_m_k": [0.89, 0.906, 0.952], "by_temperature_w_per_m_k": {"100 K": 0.414, "150 K": 0.605, "200 K": 0.741, "250 K": 0.841, "300 K": 0.916, "400 K": 1.02, "500 K": 1.08, "600 K": 1.13}}, "dielectric_response": {"method": "Perturbation theory in r²SCAN+rVV10 by our DFT code, on a shifted 2×2×2 mesh, with the ions' part from the harmonic modes at Γ. One soft mode can dominate that part in a cell.", "known_error": "These weren't themselves checked against measurements. In 356 oxide cells both constants were a median 2% above those of a method in VASP, whose static constant erred by about 25% against measured oxides. That one was 1.6 to 1.8 times too high for five of nine films with much La or Zr, and only 0.4 to 0.6 of the four highest measured constants, those of Nb₂O₅, SrTa₂O₆, LaLuO₃ and a bismuth borate.", "electronic_dielectric_constant": 2.61, "static_dielectric_constant": 5.47, "mean_born_charges_e": {"N": -2.09, "O": -1.76, "Si": 3.27, "Y": 3.34}}, "run_times": ["r²SCAN+rVV10 relaxation, perturbation theory with a field and Allen–Feldman sums in our DFT code (98 atoms): 391 s on 16 vCPUs (AMD EPYC)."]}